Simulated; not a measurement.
{"formula": "Sc2In", "space_group": "P6_3/mmc", "property": "Raman spectrum", "method": {"name": "harmonic modes at Γ, from force constants by displacements in r²SCAN", "program": "The DFT code, with our own scripts for the modes and their symmetries", "known_error": "In our tests on 8 metals, half of 23 measured Raman lines were met within 2.1%, but three were 13 to 15% off."}, "notes": ["The lines' areas aren't calculated.", "Scattering by magnons is left out.", "The k-points can move a metal's low modes far: in our tests a denser mesh raised one by half in one metal, and made a large imaginary one real in another.", "The remaining notes are on the crystal's structure and ground state.", "r²SCAN can give a metal moments that are too large, or that the real one lacks, and can choose the wrong order."], "caution": "Some of these results are doubtful; see the notes after them.", "structure": {"cell": {"a": 5.034, "c": 6.296}, "sites": [["Sc", "2a", 0, 0, 0], ["Sc", "2c", "1/3", "2/3", 0.25], ["In", "2d", "1/3", "2/3", 0.75]], "relaxed_in": "r²SCAN", "starting_structure": "a calculated one from the Materials Project"}, "values": {"lines_allowed_by_symmetry": 2, "strongest_line_cm-1": null, "strongest_line_percent_of_area": null, "strongest_line_efficiency_1e-9_per_cm_per_sr": null, "total_efficiency_1e-9_per_cm_per_sr": null, "lines": [{"frequency_cm-1": 90, "symmetry": "E2g", "kinetic_energy_and_motion": "In 79%, Sc 21%"}, {"frequency_cm-1": 221, "symmetry": "E2g", "kinetic_energy_and_motion": "Sc 79%, In 21%"}], "optical_modes_by_where_symmetry_allows_them": {"Raman": "2E2g", "infrared": "2A2u + 2E1u", "neither Raman nor infrared": "2B1g + B2u + E2u"}}, "ground_state": {"method": "r²SCAN", "program": "dft", "energy_above_hull_meV_per_atom": 0, "magnetic_order": "ferromagnetic", "kind_of_order_is_decided_in_this_method": false}, "notes_on_the_results": {"notes": ["In r²SCAN the crystal has no gap, so any laser would be in resonance.", "A separate calculation of its harmonic spectrum, by frozen waves, found no imaginary mode at its own wavevectors.", "The remaining notes are on the crystal's structure and ground state.", "The magnetic order is undecided, since the lowest states are too close to rank with confidence."]}, "run_times": {"this_property": ["r²SCAN finite-difference Γ-point phonons with their ground state (6 atoms, 800 k-points, spin-polarised): 2.1 min on 16 vCPUs (AMD EPYC)."]}}